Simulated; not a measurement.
{"film": "amorphous Si₄O₅N₂", "gas": "CH₄", "method": "Plane-wave PAW DFT in VASP 6.6.1, at Γ, in fixed periodic cells with one neutral molecule or atom of the gas. The learned potential PET-MAD-S 1.6, with D3, proposed the sites and paths, and chose the optimiser's steps. Any structure here was then relaxed on r²SCAN+rVV10's own forces, with a cutoff of 400 eV and VASP's standard PAW datasets for most non-metals. Those settings also gave the vibrations, and leave multiple bonds such as N₂'s about 1% too long. Energies are single points at those structures, with more accurate datasets and a cutoff of 600 eV, in r²SCAN+rVV10, rev-vdW-DF2, PBE0-D3(BJ) and r²SCAN. The last lacks long-range dispersion, and any of them may prefer another site or path than the first's. Spin is assumed to be absent. Energies have no zero-point or thermal term, unless they say so.", "cells": "The film is modelled by 6 periodic cells, with no surface, which were chosen from 32 for a low energy, a wide gap and few dangling bonds. First learned NEP potentials quenched them from the melt at a median of about 4 K/ps and a chosen density, with springs against gas molecules, and the learned PET-MAD-S 1.6 annealed those. r²SCAN, in an earlier build of our DFT code, then aged each by keeping whichever of over 100 local disturbances lowered it, and r²SCAN+rVV10 relaxed it to zero stress. This case tried 5 of them, with their atoms relaxed again in VASP.", "check_against_measurements": "This case has no verdict of its own. r²SCAN+rVV10's medians, with zero-point energy, were compared with measurements by marks that were set beforehand. For He, Ne, H₂, O₂, Ar and N₂ in plain, melt-quenched amorphous SiO₂ they're 0.07 eV from silica glass's heats of solution on average, and five bind too strongly. That passes the mark of 0.1 eV, but is 64% of their mean size, so it shows little more than that they're small. SiO₂ of ordinary density that was built by bond switching does the same.", "known_errors": "These are in r²SCAN+rVV10, with percentages of the values' mean size. A case's cells scatter by 0.12 eV (33%) on average, as a standard deviation, so a median of five is itself rough. In cells of 22 films, nearly all of light elements, eight k-points, relaxing at the final settings, or single points in a second code (our DFT code) each moved the value by at most 0.006 eV (under 2%) on average, as did eight copies of the cell with one molecule, in the learned potential. A harder search from another seed found a site more than 0.05 eV lower in 1 of 30 cells, by 0.38 eV (57% of that one).", "film_alone": {"atoms_in_a_cell": {"N": 20, "O": 50, "Si": 40}, "density_g_per_cm3": 2.5, "median_gap_at_Γ_eV": {"r²SCAN+rVV10": 4.25, "rev-vdW-DF2": 3.69, "PBE0-D3(BJ)": 6.07, "r²SCAN": 4.33}}, "definitions": "A cell's energy of solution is that of moving one molecule or atom from the vacuum to the lowest site found in that cell, and is negative where it binds. The gas has to stay whole, with no new covalent bond, though it may bind to a metal's ion, and H₂O, NH₃, HF and H₂ to any cation. The potential relaxed it from dozens of starts in each cell, and r²SCAN+rVV10 from the lowest few of those. A real film also has rare sites that cells so small lack, which could hold the first of a gas more tightly. The gas's vibrations are harmonic, with the film held. One whose force constant is negative or under 0.05 eV/Å² is listed as soft, and is raised to that wherever it's used. The film's strain energy is that of its atoms as they stand, with the gas taken away, minus the relaxed film's. Two of the film's atoms count as bonded up to 0.33 Å beyond their covalent radii's sum, but not a metal to a metal, Si or Ge, nor two cations that only share an edge. A bond is listed as broken or made only if their distance also changes by more than 0.5 Å.", "cells_with_a_value": 5, "free_gas_in_r²SCAN+rVV10": {"bonds_Å": [1.09, 1.09, 1.09, 1.09], "wavenumbers_per_cm": [1320, 1320, 1320, 1560, 1560, 3020, 3140, 3140, 3150]}, "median_energy_of_solution_eV": {"r²SCAN+rVV10": -0.1, "rev-vdW-DF2": 0.0, "PBE0-D3(BJ)": -0.1, "r²SCAN": 0.22}, "methods_with_dispersion_agree": {"on_the_sign": true, "spread_eV": 0.1, "as_a_percent_of_r²SCAN+rVV10's": 100}, "r²SCAN+rVV10's_median_with_the_gas's_zero-point_energy_eV": -0.01, "by_cell": {"cell 1": {"energy_above_the_free_gas_eV": {"r²SCAN+rVV10": -0.31, "rev-vdW-DF2": -0.27, "PBE0-D3(BJ)": -0.32, "r²SCAN": -0.04}, "r²SCAN+rVV10": {"zero-point_energy_above_the_free_gas's_eV": 0.05, "gas's_wavenumbers_per_cm": ["soft", "soft", 130, 150, 200, 250, 1310, 1310, 1320, 1540, 1550, 3020, 3130, 3140, 3150], "gas's_bonds_Å": [1.09, 1.091, 1.091, 1.092], "nearest_contacts_Å": "H···O 2.49, H···O 2.74, H···O 2.75, H···O 2.77, H···O 2.78, H···O 2.90", "gas's_Bader_charge": -0.01, "from_its_centre_to_the_untouched_film's_nearest_atom_Å": 3.21, "film's_largest_move_Å": "O 0.03", "film's_strain_energy_eV": 0.01, "film's_bonds_changed": "none", "gas's_atoms_from_its_centre_Å": "C 0.00 0.00 0.00; H 0.20 0.97 -0.46; H -0.08 0.11 1.08; H 0.81 -0.69 -0.24; H -0.93 -0.40 -0.40", "film's_atoms_within_4_Å_of_that_centre": "O -0.91 0.81 -3.00; O 2.40 0.18 2.28; O -1.91 2.49 1.20; O -2.47 1.92 -1.22; O -0.97 -3.17 -0.55; O -2.61 -1.90 1.17; O 1.67 -2.89 -1.03; N 3.04 1.84 -0.02; N 0.84 3.20 1.35; Si 3.44 0.52 1.06; Si -3.10 1.89 0.28; Si 0.25 -3.46 -1.60; Si -1.96 -3.33 0.73; Si -2.39 1.47 -2.77; Si -0.83 3.72 1.12; O 3.84 -0.99 0.47"}}, "cell 2": {"energy_above_the_free_gas_eV": {"r²SCAN+rVV10": 0.09, "rev-vdW-DF2": 0.19, "PBE0-D3(BJ)": 0.08, "r²SCAN": 0.4}, "r²SCAN+rVV10": {"zero-point_energy_above_the_free_gas's_eV": 0.09, "gas's_wavenumbers_per_cm": ["soft", 140, 190, 250, 330, 350, 1320, 1320, 1330, 1560, 1560, 3040, 3140, 3180, 3230], "gas's_bonds_Å": [1.082, 1.085, 1.09, 1.092], "nearest_contacts_Å": "H···O 2.17, H···O 2.32, H···O 2.38, H···O 2.47, H···O 2.53, H···O 2.65", "gas's_Bader_charge": 0.0, "from_its_centre_to_the_untouched_film's_nearest_atom_Å": 2.63, "film's_largest_move_Å": "O 0.25", "film's_strain_energy_eV": 0.13, "film's_bonds_changed": "none", "gas's_atoms_from_its_centre_Å": "C 0.00 0.00 0.00; H -0.93 0.54 -0.09; H 0.64 0.52 0.71; H 0.49 -0.07 -0.97; H -0.23 -0.99 0.37", "film's_atoms_within_4_Å_of_that_centre": "O -0.44 2.37 -1.44; O 0.42 -1.81 2.27; O -1.12 0.14 2.82; O -1.83 0.40 -2.46; O -0.32 -3.18 -0.56; O 2.75 -0.64 1.81; Si -0.81 1.61 -2.84; Si 1.97 -2.07 1.81; O 0.49 0.75 -3.30; Si 1.23 -3.17 -0.98; O 1.32 -2.36 -2.39; N 2.32 -2.79 0.31; Si -0.12 -0.94 3.52; Si 0.68 3.46 -1.00; N 2.33 3.06 -0.32; O 2.83 1.30 -2.28"}}, "cell 3": {"energy_above_the_free_gas_eV": {"r²SCAN+rVV10": -0.32, "rev-vdW-DF2": -0.26, "PBE0-D3(BJ)": -0.32, "r²SCAN": -0.02}, "r²SCAN+rVV10": {"zero-point_energy_above_the_free_gas's_eV": 0.05, "gas's_wavenumbers_per_cm": [80, 110, 130, 160, 200, 230, 1300, 1310, 1320, 1540, 1540, 3020, 3140, 3140, 3160], "gas's_bonds_Å": [1.09, 1.09, 1.091, 1.092], "nearest_contacts_Å": "H···O 2.46, H···N 2.63, H···O 2.76, H···N 2.83, H···O 2.87, H···O 2.88", "gas's_Bader_charge": -0.01, "from_its_centre_to_the_untouched_film's_nearest_atom_Å": 3.24, "film's_largest_move_Å": "N 0.05", "film's_strain_energy_eV": 0.01, "film's_bonds_changed": "none", "gas's_atoms_from_its_centre_Å": "C 0.00 0.00 0.00; H -0.89 -0.25 0.57; H 0.74 -0.80 0.09; H 0.44 0.92 0.38; H -0.28 0.14 -1.05", "film's_atoms_within_4_Å_of_that_centre": "O 0.50 0.25 3.20; O 2.29 0.06 -2.31; O -2.71 1.86 -0.16; N 0.95 -2.19 -2.37; O -1.80 1.60 2.40; O 0.85 2.87 1.81; O -1.11 -3.26 -0.64; N -2.64 -2.10 1.23; Si -0.57 -2.88 -2.09; O -1.67 -1.83 -2.67; Si -1.05 0.65 3.48; O -3.58 -0.52 -0.86; Si 1.41 -0.89 -3.34; Si -2.43 2.59 1.28; Si -1.48 -3.36 0.90; O -0.17 -3.39 1.87; O 3.90 0.02 -0.16"}}, "cell 4": {"energy_above_the_free_gas_eV": {"r²SCAN+rVV10": -0.01, "rev-vdW-DF2": 0.11, "PBE0-D3(BJ)": -0.01, "r²SCAN": 0.32}, "r²SCAN+rVV10": {"zero-point_energy_above_the_free_gas's_eV": 0.1, "gas's_wavenumbers_per_cm": [140, 170, 240, 280, 310, 370, 1310, 1320, 1330, 1550, 1560, 3020, 3120, 3150, 3280], "gas's_bonds_Å": [1.078, 1.089, 1.091, 1.094], "nearest_contacts_Å": "H···O 2.20, H···O 2.29, H···O 2.49, H···O 2.59, H···Si 2.65, H···O 2.69", "gas's_Bader_charge": 0.0, "from_its_centre_to_the_untouched_film's_nearest_atom_Å": 2.53, "film's_largest_move_Å": "O 0.22", "film's_strain_energy_eV": 0.1, "film's_bonds_changed": "none", "gas's_atoms_from_its_centre_Å": "C 0.00 0.00 0.00; H -0.16 1.04 -0.30; H -0.35 -0.12 1.03; H 1.05 -0.26 -0.09; H -0.56 -0.66 -0.64", "film's_atoms_within_4_Å_of_that_centre": "O 1.70 1.56 1.48; O 0.89 -1.18 -2.72; O 0.78 -2.83 1.03; O -3.14 -0.24 0.04; O -2.04 -0.93 -2.24; O -0.80 -2.88 -1.13; Si 1.56 0.54 2.74; O -2.32 1.69 1.45; O 1.12 1.63 -2.81; Si -3.18 -0.02 -1.57; Si -0.52 -3.50 0.32; O 2.84 1.87 -1.04; N 2.17 -1.10 2.61; Si 2.57 2.47 0.43; Si 0.80 0.24 -3.57; O -0.79 3.56 0.78; N 0.15 0.38 3.72; Si 1.25 -2.54 2.55; Si -2.09 -2.53 -2.02; Si -3.59 0.76 1.23; O 2.44 -2.86 -1.18; N -1.94 -3.22 1.25"}}, "cell 5": {"energy_above_the_free_gas_eV": {"r²SCAN+rVV10": -0.1, "rev-vdW-DF2": 0.0, "PBE0-D3(BJ)": -0.1, "r²SCAN": 0.22}, "r²SCAN+rVV10": {"zero-point_energy_above_the_free_gas's_eV": 0.09, "gas's_wavenumbers_per_cm": [100, 150, 180, 270, 280, 360, 1300, 1320, 1340, 1530, 1550, 3030, 3150, 3160, 3190], "gas's_bonds_Å": [1.085, 1.089, 1.09, 1.09], "nearest_contacts_Å": "H···O 2.54, H···O 2.56, H···O 2.60, H···N 2.62, H···O 2.63, H···O 2.71", "gas's_Bader_charge": 0.0, "from_its_centre_to_the_untouched_film's_nearest_atom_Å": 2.84, "film's_largest_move_Å": "O 0.12", "film's_strain_energy_eV": 0.05, "film's_bonds_changed": "none", "gas's_atoms_from_its_centre_Å": "C 0.00 0.00 0.00; H -0.29 0.96 0.42; H -0.13 0.00 -1.08; H -0.61 -0.78 0.44; H 1.05 -0.19 0.21", "film's_atoms_within_4_Å_of_that_centre": "O 1.00 -2.72 -0.39; O -1.63 2.08 -1.42; O -3.11 0.12 -0.43; N 1.48 -1.25 2.56; O 2.60 1.93 0.18; O 1.54 1.42 2.55; Si -2.64 0.86 -1.80; O -0.84 0.22 3.25; Si 0.80 0.19 3.28; O 2.27 0.49 -2.50; O -2.05 -0.33 -2.75; O 0.45 3.46 -0.32; Si 0.03 -3.72 0.42; Si 2.59 -2.68 -0.67; O 3.28 -1.87 0.49; Si 2.94 1.67 1.77; O -0.26 -3.30 1.98; Si 2.10 3.19 -0.66; Si -1.07 3.57 -1.16; Si 3.12 -1.26 1.97; O -1.38 -3.69 -0.33"}}}, "run_times": ["r²SCAN+rVV10 relaxation and vibrations of the free gas, in VASP (5 atoms): 632 s on 16 vCPUs (Intel Xeon).", "single points in r²SCAN+rVV10, then rev-vdW-DF2, then r²SCAN, then PBE0-D3(BJ), in VASP, 16 runs (5 to 115 atoms): 166 to 1,694 s each on 16 vCPUs (AMD EPYC, Intel Xeon).", "r²SCAN+rVV10 relaxation of the film alone, in VASP, 10 runs (110 atoms): 214 to 497 s each on 16 vCPUs (AMD EPYC, Intel Xeon).", "the search for sites and paths with the learned potential PET-MAD-S 1.6, 5 runs (115 atoms): 3,515 to 6,678 s each on 16 vCPUs (AMD EPYC).", "r²SCAN+rVV10 relaxation of the gas at a site, in VASP, 15 runs (115 atoms): 133 to 596 s each on 16 vCPUs (AMD EPYC, Intel Xeon).", "r²SCAN+rVV10 search for the saddle at a top, in VASP, 12 runs (115 atoms): 341 to 715 s each on 16 vCPUs (AMD EPYC, Intel Xeon).", "r²SCAN+rVV10 relaxations from both sides of the highest top, in VASP, 5 runs (115 atoms): 1,147 to 3,176 s each on 16 vCPUs (AMD EPYC, Intel Xeon).", "single points in r²SCAN+rVV10, in VASP, 10 runs (110 atoms): 200 to 328 s each on 16 vCPUs (AMD EPYC, Intel Xeon).", "r²SCAN+rVV10 vibrations of the gas in the held film, in VASP, 10 runs (115 atoms): 1,122 to 1,968 s each on 16 vCPUs (AMD EPYC, Intel Xeon)."]}